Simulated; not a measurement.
{"formula": "Al2Si2O7", "space_group": "C2/c", "property": "point defect", "of": {"defect": "interstitial H"}, "method": {"name": "r²SCAN supercell at one k-point, searched from several starting structures in PBEsol, corrected for its size, and set against HSE06's band edges", "program": "VASP 6.6.1, with our DFT code for the band edges and the permittivity, and pydefect 0.10.1 for the correction", "known_error": "Hydrogen's levels were 0.07 eV from measured ones on average in eight semiconductors, though in wide gaps it came out deep where a shallow state is also seen; formation energies were 0.5 eV off for Schottky and Frenkel pairs, nearly all in halides, and a like calculation of neutral oxygen vacancies was 0.8 eV off."}, "notes": ["Charges from +1 to −1 were calculated, in a supercell of 88 atoms whose images lie 9.5 Å apart. There, at one mean-value k-point, away from Γ, VASP relaxed eleven defect structures with PBEsol, and then, with r²SCAN, the best at each charge that the defect held. A relaxation stops, often at its first step in the second functional, once it is predicted to gain under 4 meV more in the first or 8 meV in the second, and that gain is counted. One that runs out of steps may have up to 50 meV left. The size correction (after Kumagai and Oba) uses a static permittivity of 5.7 to 7.1 by axis.", "Only its likeliest places were calculated, so a lower one may have been missed. Only the nearest neighbours are listed, so longer bonds may be left out. HSE06 often makes so wide a gap too narrow, by a few tenths of an eV or, in the widest, by over 2 eV, so levels may lie further from one edge or both than is given, and one just inside the true gap may be missed. The edges' error also passes into the formation energies of charged states, and of those with a shallow or localised carrier.", "The remaining notes are on the crystal's structure and ground state.", "The gap in r²SCAN is typically 20 to 30% too narrow, by our tests."], "values": {"host_band_gap_eV": 7.19, "stable_charges": [1, -1], "transition_levels": [{"charges": "+1/-1", "above_valence_band_eV": 4.99, "below_conduction_band_eV": 2.2}], "formation_energy_with_fermi_level_at_valence_band_top_eV": {"+1": -2.25, "0": 3.42, "-1": 7.72}, "formation_energy_with_fermi_level_in_mid_gap_eV": 1.34, "growth_for_these_energies": {"favours_the_defect": "most", "chemical_potentials_from_elements_at_0_K_eV": {"H": -0.71}, "in_equilibrium_with": ["H₂ gas at 1000 K and 1 bar"]}}, "structure": {"cell": {"a": 6.91, "b": 7.656, "c": 9.4, "beta": 111.5}, "sites": [["Al", "8f", 0.1753, 0.0743, 0.4782], ["Si", "8f", 0.2386, 0.2533, 0.7953], ["O", "4e", 0, 0.6817, 0.25], ["O", "8f", 0.1078, 0.0901, 0.1055], ["O", "8f", 0.2144, 0.4209, 0.106], ["O", "8f", 0.2192, 0.2685, 0.366]], "relaxed_in": "r²SCAN", "starting_structure": "a calculated one from the Materials Project"}, "ground_state": {"method": "r²SCAN", "program": "our DFT code", "energy_above_hull_meV_per_atom": 8, "magnetic_order": "none"}, "notes_on_the_results": {"notes": ["Aligned by the mean electrostatic potential, HSE06's valence-band top lies 0.89 eV below r²SCAN's, and its conduction-band bottom 0.22 eV above r²SCAN's, whose gap is 6.07 eV with the supercell's settings. Unless it is said below, a deep level stays put while those edges move, so its depth changes by that edge's shift.", "The level (+1/−1) takes more than one electron at once (negative U), and there the charge 0 lies 0.68 eV higher.", "At a charge of +1, it has 1 O at 1.02 Å. At a charge of −1, it has 1 Si at 1.49 Å, and one O atom has moved 1.4 Å away from it.", "H₂ is taken as no richer than at 1000 K and 1 bar, and all else is at 0 K. Steam and hydrogen's other gaseous compounds are counted only as solids at 0 K, so in a crystal that hydrogen reduces easily the true formation energy is higher. With the Fermi level less than 2.25 eV above the valence-band top its energy is below zero, so it would form until it had pushed the Fermi level back."]}, "run_times": {"this_property": ["Our DFT code, r²SCAN single point (22 atoms, 45 k-points): 8 s on 4 vCPUs (AMD EPYC).", "Our DFT code, HSE06 single point (22 atoms, 30 k-points): 32 s on 16 vCPUs (AMD EPYC).", "Our DFT code, r²SCAN single point with band energies (22 atoms, 108 k-points, bands at 4 k-points): 6 s on 16 vCPUs (AMD EPYC).", "Our DFT code, r²SCAN DFPT Γ-point phonons, permittivity and Born charges with their ground state (22 atoms, 45 k-points, further k-points of its own for the field's response): 4 s on one H100 GPU.", "pydefect, finite-size charge corrections, 11 runs: 2 to 3 s each on 4 vCPUs (AMD EPYC), summing to 24 s.", "Its runs, timed or not, include those on the perfect crystal, and any on an element, but not those behind its hull of competing phases."]}}